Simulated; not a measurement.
{"formula": "Cs2KNaTe2", "space_group": "Ibam", "property": "spin–orbit splittings at the band edges", "method": {"name": "r²SCAN with spin–orbit coupling", "program": "dft", "known_error": "In our tests on 11 semiconductors with no atom heavier than tellurium, r²SCAN's split-off energies were typically 5% under the measured ones (in Carrier and Wei, arXiv:cond-mat/0403409), while its gaps are usually too narrow, and its spin splittings have had only one test against measurement (Sakano et al., arXiv:1205.3005)."}, "notes": ["The bands, and so the gap, were made self-consistent with spin–orbit coupling, with no atom moved.", "The crystal has an inversion, which with time reversal keeps every level twofold, so no band's spins are split.", "Coordinates of k are in the reciprocal axes of the conventional cell.", "The remaining notes are on the crystal's structure and ground state.", "The gap in r²SCAN+rVV10 is typically 20 to 30% too narrow, by our tests.", "With spin–orbit coupling a gap in r²SCAN+rVV10 is usually too narrow, so it needn't be nearer the real one than the gap without."], "structure": {"cell": {"a": 7.736, "b": 17.406, "c": 7.64}, "sites": [["Cs", "8j", 0.2515, 0.3259, 0], ["K", "4a", 0, 0, 0.25], ["Na", "4b", 0.5, 0, 0.25], ["Te", "8j", 0.2267, 0.607, 0]], "relaxed_in": "r²SCAN+rVV10", "starting_structure": "a calculated one from the Alexandria database"}, "values": {"r²SCAN_gap_without_the_coupling_eV": 2.65, "r²SCAN_gap_with_the_coupling_eV": 2.42, "valence_top_at": "zone-boundary point k = (0, 1, 0)", "conduction_bottom_at": "Γ", "valence_spin_splitting_meV": 0, "valence_spin_splitting_coefficient_α_eV_Å": 0, "conduction_spin_splitting_meV": 0, "conduction_spin_splitting_coefficient_α_eV_Å": 0}, "ground_state": {"method": "r²SCAN+rVV10", "program": "dft", "energy_above_hull_meV_per_atom": 21, "magnetic_order": "none"}, "notes_on_the_results": {"notes": ["Without the coupling, neither edge is a threefold level that lies clear of the other bands, so no split-off energy is given."]}, "run_times": {"this_property": ["r²SCAN single point, 2 runs (12 atoms): 14 s (3×3×3 k-mesh) and 39 s (75 k-points) on 4 vCPUs (Intel Xeon).", "r²SCAN single point with band energies (12 atoms, 3×3×3 k-mesh, bands at 46 k-points): 12 s on 16 vCPUs (Intel Xeon).", "r²SCAN single point with band energies (12 atoms, 3×3×3 k-mesh, bands at 14 k-points): 26 s on 4 vCPUs (Intel Xeon).", "r²SCAN+SOC single point with band energies (12 atoms, 3×3×3 k-mesh, with a search for the band edges over many further k-points): 26 s on 16 vCPUs (Intel Xeon).", "Together these used 15 vCPU-minutes."]}}